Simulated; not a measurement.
{"formula": "NbMoO4", "space_group": "Cmmm", "property": "shifts of the vibrations at Γ with pressure", "method": {"name": "harmonic modes at Γ, from force constants by displacements in r²SCAN+U, in cells with 2% less and more volume, with the shape and atoms relaxed, in the same magnetic order", "program": "The DFT code, with our own scripts for the modes and their slopes", "known_error": "We haven't tested a magnet's slopes against measurement, but in 14 insulators without moments, half of 62 measured slopes, all under 10 cm⁻¹ per GPa, were met within 0.4."}, "notes": ["A Grüneisen parameter is −d ln ν/d ln V, and a slope is that times the frequency over the bulk modulus, both at zero pressure and 0 K.", "A line whose frequency is imaginary or zero is given no shift.", "In our tests, two codes' Grüneisen parameters differed by up to 0.15 for lines above 170 cm⁻¹, and mostly by up to 0.4 for those from 90 to 150, and none under 90 was compared. For a line near 90 cm⁻¹ that pressure softens fast, they were −5.9 and −4.4.", "Polar modes are taken at their transverse frequencies.", "A negative frequency is an imaginary one.", "The remaining notes are on the crystal's structure and ground state.", "The gap in r²SCAN+U may be too narrow, but a U on Mo or W can also open a gap in a crystal that is really a metal.", "r²SCAN+U can choose the wrong magnetic order, or give one to a crystal that really has none."], "caution": "Some of these results are doubtful; see the notes after them.", "values": {"highest_mode_slope_cm-1_per_GPa": null, "highest_mode_gruneisen_parameter": null, "least_gruneisen_parameter_of_modes_from_50_cm-1": null, "modes": [{"frequency_cm-1": -144, "symmetry": "B1u", "allowed_in": "infrared", "gruneisen_parameter": null, "slope_cm-1_per_GPa": null, "kinetic_energy_and_motion": "Nb 60%, O 30%; stretches Nb–O"}, {"frequency_cm-1": 130, "symmetry": "B1g", "allowed_in": "Raman", "gruneisen_parameter": null, "slope_cm-1_per_GPa": null, "kinetic_energy_and_motion": "O 100%"}, {"frequency_cm-1": 248, "symmetry": "B1u", "allowed_in": "infrared", "gruneisen_parameter": null, "slope_cm-1_per_GPa": null, "kinetic_energy_and_motion": "O 61%, Mo 38%; stretches Nb–O"}, {"frequency_cm-1": 276, "symmetry": "B2u", "allowed_in": "infrared", "gruneisen_parameter": null, "slope_cm-1_per_GPa": null, "kinetic_energy_and_motion": "Nb 44%, Mo 28%, O 27%"}, {"frequency_cm-1": 285, "symmetry": "B3u", "allowed_in": "infrared", "gruneisen_parameter": null, "slope_cm-1_per_GPa": null, "kinetic_energy_and_motion": "O 63%, Mo 37%"}, {"frequency_cm-1": 303, "symmetry": "B2u", "allowed_in": "infrared", "gruneisen_parameter": null, "slope_cm-1_per_GPa": null, "kinetic_energy_and_motion": "O 66%, Mo 34%"}, {"frequency_cm-1": 344, "symmetry": "B3u", "allowed_in": "infrared", "gruneisen_parameter": null, "slope_cm-1_per_GPa": null, "kinetic_energy_and_motion": "Nb 62%, Mo 21%, O 17%"}, {"frequency_cm-1": 390, "symmetry": "B1g", "allowed_in": "Raman", "gruneisen_parameter": null, "slope_cm-1_per_GPa": null, "kinetic_energy_and_motion": "O 100%"}, {"frequency_cm-1": 409, "symmetry": "B1u", "allowed_in": "infrared", "gruneisen_parameter": null, "slope_cm-1_per_GPa": null, "kinetic_energy_and_motion": "O 84%"}, {"frequency_cm-1": 436, "symmetry": "B2u", "allowed_in": "infrared", "gruneisen_parameter": null, "slope_cm-1_per_GPa": null, "kinetic_energy_and_motion": "O 81%, Nb 18%; stretches Nb–O"}, {"frequency_cm-1": 444, "symmetry": "B3g", "allowed_in": "Raman", "gruneisen_parameter": null, "slope_cm-1_per_GPa": null, "kinetic_energy_and_motion": "O 100%; stretches Nb–O"}, {"frequency_cm-1": 466, "symmetry": "B2g", "allowed_in": "Raman", "gruneisen_parameter": null, "slope_cm-1_per_GPa": null, "kinetic_energy_and_motion": "O 100%"}, {"frequency_cm-1": 519, "symmetry": "B3u", "allowed_in": "infrared", "gruneisen_parameter": null, "slope_cm-1_per_GPa": null, "kinetic_energy_and_motion": "O 95%; stretches Nb–O"}, {"frequency_cm-1": 658, "symmetry": "Ag", "allowed_in": "Raman", "gruneisen_parameter": null, "slope_cm-1_per_GPa": null, "kinetic_energy_and_motion": "O 100%; stretches Nb–O"}, {"frequency_cm-1": 772, "symmetry": "Ag", "allowed_in": "Raman", "gruneisen_parameter": null, "slope_cm-1_per_GPa": null, "kinetic_energy_and_motion": "O 100%; stretches Nb–O"}], "bulk_modulus_GPa": 218, "percent_change_of_axes_for_1_percent_of_volume": {"a": 0.32, "b": 0.46, "c": 0.22}}, "structure": {"cell": {"a": 6.738, "b": 6.817, "c": 3.126}, "sites": [["Nb", "2a", 0, 0, 0], ["Mo", "2c", 0.5, 0, 0.5], ["O", "4g", 0.2902, 0, 0], ["O", "4j", 0, 0.187, 0.5]], "relaxed_in": "r²SCAN+U (U = 2.7 eV on Mo)", "starting_structure": "a calculated one from the Materials Project"}, "ground_state": {"method": "r²SCAN+U", "program": "dft", "energy_above_hull_meV_per_atom": 13, "magnetic_order": "antiferromagnetic"}, "notes_on_the_results": {"notes": ["Those differ slightly, which adds to the error of any difference between the runs, and can by itself fail a check.", "An imaginary frequency means that in r²SCAN+U the crystal would distort along that vibration. Moving the atoms along the vibration at 144i cm⁻¹ would lower the space group to Cmm2.", "No shift counts as a value, since the structure is unstable as calculated.", "Its harmonic spectrum, by frozen waves, has a mode of 144i cm⁻¹ at Γ, so the crystal may distort at 0 K, and all of this is for the undistorted structure.", "The remaining notes are on the crystal's structure and ground state.", "The crystal lies 13 meV per atom above another structure of this formula, one from our own calculations in space group I4_1md.", "A U works against bonds between atoms of Mo or W, and favours moments in their place. In this crystal, atoms of Mo or W have moments, and their polyhedra share edges or faces. Not all such neighbours really bond. But if these do, their moments, their couplings and the gap may be false, and a form with shorter bonds may be more stable. An oxide may also seem much more stable than it is: of 36 with such moments, the U lowered the energy above the hull in 28, and by over 100 meV per atom in 11."]}, "run_times": {"this_property": ["r²SCAN+U relaxation in a fixed cell, 6 runs (12 atoms, 256 k-points, spin-polarised): from 12 s (1 step) to 22 s (4 steps) on 16 vCPUs (AMD EPYC), summing to 1.7 min.", "r²SCAN+U finite-difference Γ-point phonons with their ground state (12 atoms, 150 k-points, spin-polarised): 6.6 min on 4 vCPUs (AMD EPYC 9R45).", "r²SCAN+U finite-difference Γ-point phonons with their ground state, 2 runs (12 atoms, 150 k-points, spin-polarised): 1.8 to 2.0 min each on 16 vCPUs (AMD EPYC).", "Together these used 1.9 vCPU-hours."]}}